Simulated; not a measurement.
{"material": "amorphous SiO₂/largely crystalline HfO₂ with an oxide layer of 75% Lu and 25% Sc", "family": "dipole layers between amorphous silica and largely crystalline hafnia", "design": {"dopant": "Sc", "codopant": "Lu", "share": 75}, "added_cations_1e14_per_cm2": {"Lu": 5.44, "Sc": 1.81}, "method": "Learned potentials made this structure. NEP89 quenched the two films, and PET-MAD relaxed them, and then, with every mass set to 25 u, melted the middle of the stack at 5000 K, held it at 3200 K for 4.5 ps, cooled it to 1400 K in 9 ps and then to 100 K, and relaxed it. r²SCAN at 500 eV (PAW, Γ point, dipole correction) then relaxed it for up to 12 steps, towards 0.12 eV/Å. Atoms tagged 0 stayed where the potentials put them, and those tagged 2 moved as one body. The undoped stacks' and crystalline oxides' values were calculated beforehand in the DFT code, with the same PAW files. A threshold shift is the vacuum step of a blank, which is the same stack with a layer of HfO₂, less this stack's.", "check_against_measurements": "This method missed its check: for six elements, differences between mean shifts were 0.32 V off, where 0.25 was allowed and predicting no change gives 0.44. That supports a large change's direction, and not its size. The other quantities are unchecked. No measured shift was compared for Lu. Measured with Sc alone, in other stacks: −0.05 V for a whole film of its oxide, with fixed charge taken out (Adachi et al., ECS Transactions 11(4), 157, 2007).", "limits": "There is no silicon channel, gate metal or fixed charge, and the layer was put at the interface by hand. The potentials have no explicit long-range electrostatics. PET-MAD's energies favour large dipoles more than r²SCAN's do, so it probably exaggerates differences between layers. The slab's free faces can set its gap. The melt's height is fixed by an assumed volume for each oxide, which the added thickness mostly repeats.", "note": "This is one small glass. Its step scatters from glass to glass by 0.6 to 1.2 V, depending on the layer, so only the mean of many is a prediction. A state's shares are as the DFT code divides it among the atoms, and another division would give other shares.", "zero_of_the_shifts": "The blank only adds HfO₂ to HfO₂, which should shift nothing, yet its vacuum step lies 0.26 ± 0.05 V from that of the stack with no layer, for an unknown cause. So the zero of these shifts is unsure by about that much, and those from the blank were mostly more negative than the measured ones. This layer's mean shift is negative from the blank and positive from the stack with no layer, so the calculation doesn't show which way it moves a threshold.", "threshold_shift_of_all_cells_V": {"mean": -0.256, "standard_error": 0.078, "cells": 124, "mean_from_the_stack_with_no_layer": 0.012}, "r2SCAN": {"vacuum_step_hafnia_less_silica_eV": -1.413, "slab_gap_eV": 4.037, "highest_filled_state_shares": {"O": 0.93, "Si": 0.0, "Hf": 0.07, "Lu": 0.0, "Sc": 0.0}, "lowest_empty_state_shares": {"O": 0.41, "Si": 0.01, "Hf": 0.55, "Lu": 0.01, "Sc": 0.02}, "threshold_shift_V": -0.416, "largest_force_left_eV_per_angstrom": 0.107, "dopants": {"Lu": {"effective_coordination_number": 4.99, "oxygen_bond_angstrom": 2.21, "share_of_its_oxygens_on_Si": 0.48, "share_of_its_oxygens_on_Hf": 0.59}, "Sc": {"effective_coordination_number": 4.97, "oxygen_bond_angstrom": 2.087, "share_of_its_oxygens_on_Si": 0.7, "share_of_its_oxygens_on_Hf": 0.4}}, "Si_O_Si_bridges": 36, "oxygens_on_one_Si": 24, "O_O_bonds": 0}, "structure_from_the_learned_potentials": {"cell_angstrom": [10.5, 10.5, 29.0], "elements": "O O Si O O Si O O O O Si Si O Si O O Si Si Si O Si O O O Si Si O O O O Si Si O O O O Si O O O O O Si O Si Si O Si O O O O Si O O O O O O O O Si O Si Si Si O O Si O O O O O Hf O O O O O O Hf Hf Hf Hf O Hf Hf O O O O O O O Hf O Hf O O O O O O Hf O Hf Hf O O Hf O Hf O O O O O Hf Hf Hf O O Hf O O O Hf O O O Hf Hf O O Hf O O O O Hf Hf O O O O Lu O Lu Lu Lu Lu O O O O O O O Sc Sc Lu O O", "tags": "10011100110111100111001010010100011010000001010000110001011001111111010121122121211112211111222221211221122211222122111111112222111221221211222211111111111111111111", "positions_angstrom": [[1.986, 7.063, 10.126], [4.109, 6.675, 7.448], [1.584, 4.051, 7.972], [9.113, 7.751, 15.094], [5.485, 3.31, 10.315], [2.23, 5.545, 10.56], [2.352, 7.379, 5.695], [8.678, 5.124, 7.589], [5.29, 0.696, 10.249], [8.687, 3.602, 9.656], [1.629, 8.667, 6.416], [8.825, 2.773, 11.051], [2.817, 5.364, 15.925], [1.965, 8.608, 9.651], [1.193, 9.861, 16.692], [1.655, 8.47, 8.042], [7.398, 9.168, 8.505], [1.261, 1.357, 14.428], [8.026, 8.674, 11.554], [7.117, 6.237, 13.721], [3.836, 0.393, 6.274], [2.869, 3.189, 7.504], [0.603, 0.121, 13.642], [0.127, 3.354, 7.808], [5.977, 6.726, 12.601], [7.943, 5.652, 6.225], [7.91, 9.407, 5.405], [0.311, 2.13, 15.468], [6.96, 10.434, 7.585], [0.991, 9.399, 10.683], [5.672, 6.67, 7.868], [6.789, 10.482, 5.964], [5.194, 10.15, 5.724], [2.771, 1.38, 10.158], [8.409, 9.767, 12.709], [5.534, 3.272, 6.63], [7.677, 1.47, 16.947], [0.074, 8.82, 5.928], [6.182, 8.06, 8.564], [6.534, 6.389, 6.537], [7.602, 4.289, 5.352], [2.514, 9.981, 6.022], [3.943, 3.288, 6.274], [3.438, 9.345, 9.723], [9.007, 8.393, 6.131], [2.714, 10.343, 16.504], [3.984, 0.674, 7.879], [2.973, 6.073, 6.442], [8.116, 2.613, 7.255], [3.692, 1.853, 5.52], [10.12, 1.877, 11.018], [1.622, 4.432, 9.566], [9.042, 3.619, 8.103], [3.614, 4.779, 5.62], [7.008, 1.477, 5.319], [6.189, 5.589, 11.471], [8.846, 6.849, 5.578], [1.585, 5.397, 12.066], [8.815, 3.845, 12.256], [8.65, 8.45, 7.729], [5.913, 5.393, 8.836], [3.848, 0.42, 9.485], [7.524, 1.771, 11.112], [4.242, 4.631, 15.468], [5.923, 1.956, 11.064], [5.342, 4.901, 10.275], [9.165, 7.5, 11.924], [3.829, 5.333, 10.571], [7.038, 2.917, 6.089], [7.918, 9.313, 10.054], [1.665, 5.462, 7.194], [2.618, 0.966, 15.333], [0.362, 5.959, 23.674], [3.992, 4.694, 18.268], [7.151, 7.204, 15.567], [8.003, 7.7, 21.665], [5.282, 0.704, 21.86], [6.486, 7.762, 17.467], [8.047, 2.448, 23.62], [9.192, 9.571, 19.995], [0.357, 2.459, 23.679], [2.474, 0.688, 19.628], [10.377, 9.671, 18.193], [5.587, 5.905, 18.05], [10.018, 6.486, 16.603], [0.355, 9.461, 23.681], [6.755, 4.199, 23.247], [2.439, 7.697, 19.552], [4.141, 7.327, 18.577], [5.55, 1.993, 12.657], [1.318, 9.366, 19.54], [8.152, 5.833, 16.798], [8.003, 4.197, 21.662], [8.047, 9.445, 23.626], [5.282, 4.204, 21.857], [1.505, 7.71, 23.252], [0.032, 0.707, 21.863], [0.165, 2.605, 17.372], [2.752, 7.716, 21.665], [6.402, 1.266, 18.064], [8.836, 2.353, 19.976], [8.002, 0.696, 21.667], [5.282, 7.708, 21.859], [6.671, 9.384, 19.614], [2.175, 5.913, 13.887], [0.03, 7.709, 21.865], [4.167, 2.455, 22.146], [6.753, 7.7, 23.25], [3.743, 9.136, 16.255], [6.255, 3.896, 18.382], [1.503, 0.709, 23.255], [8.052, 5.944, 23.62], [9.418, 2.454, 22.149], [3.947, 2.145, 19.895], [5.606, 2.453, 23.674], [2.798, 9.461, 23.625], [2.1, 3.07, 17.8], [9.229, 6.091, 20.01], [2.033, 5.12, 17.971], [7.995, 7.66, 19.502], [4.615, 2.783, 18.098], [3.474, 0.592, 17.784], [0.028, 4.642, 17.557], [7.809, 0.57, 19.642], [2.753, 4.207, 21.661], [2.803, 5.959, 23.615], [2.8, 2.462, 23.623], [9.42, 5.953, 22.148], [9.293, 7.999, 17.89], [0.635, 1.134, 18.729], [1.266, 7.057, 17.64], [9.416, 9.456, 22.152], [6.752, 0.699, 23.252], [3.788, 9.552, 19.966], [5.609, 5.953, 23.671], [4.17, 5.956, 22.143], [2.053, 5.828, 19.81], [0.032, 4.204, 21.863], [6.694, 6.14, 19.654], [7.209, 1.107, 15.483], [1.508, 4.207, 23.25], [4.166, 9.457, 22.15], [5.605, 9.452, 23.678], [2.753, 0.713, 21.668], [0.256, 5.762, 14.608], [6.15, 8.742, 14.765], [9.128, 5.636, 13.056], [1.999, 7.883, 13.91], [8.159, 4.307, 19.339], [1.263, 0.87, 11.436], [6.64, 0.118, 13.741], [5.088, 9.279, 18.189], [6.522, 8.128, 11.938], [4.515, 3.081, 15.977], [3.845, 4.381, 13.91], [2.066, 2.148, 13.251], [8.693, 0.327, 17.686], [8.556, 2.798, 17.241], [5.438, 5.675, 15.926], [4.083, 8.712, 14.269], [4.0, 2.103, 13.916], [10.368, 8.674, 13.468], [4.45, 0.032, 13.722], [4.504, 6.973, 13.226]]}, "structure_after_r2SCAN": {"cell_angstrom": [10.5, 10.5, 29.0], "elements": "O O Si O O Si O O O O Si Si O Si O O Si Si Si O Si O O O Si Si O O O O Si Si O O O O Si O O O O O Si O Si Si O Si O O O O Si O O O O O O O O Si O Si Si Si O O Si O O O O O Hf O O O O O O Hf Hf Hf Hf O Hf Hf O O O O O O O Hf O Hf O O O O O O Hf O Hf Hf O O Hf O Hf O O O O O Hf Hf Hf O O Hf O O O Hf O O O Hf Hf O O Hf O O O O Hf Hf O O O O Lu O Lu Lu Lu Lu O O O O O O O Sc Sc Lu O O", "tags": "10011100110111100111001010010100011010000001010000110001011001111111010121122121211112211111222221211221122211222122111111112222111221221211222211111111111111111111", "positions_angstrom": [[2.332, 6.943, 10.002], [4.109, 6.675, 7.448], [1.584, 4.051, 7.972], [9.458, 7.521, 14.686], [5.683, 3.094, 9.951], [2.355, 5.426, 10.505], [2.352, 7.379, 5.695], [8.678, 5.124, 7.589], [5.555, 0.491, 10.095], [8.694, 3.627, 9.663], [1.629, 8.667, 6.416], [9.033, 2.636, 10.91], [3.182, 5.29, 15.648], [2.126, 8.491, 9.614], [1.416, 9.746, 16.299], [1.655, 8.47, 8.042], [7.398, 9.168, 8.505], [1.419, 1.308, 14.128], [8.231, 8.428, 11.365], [7.475, 6.033, 13.468], [3.836, 0.393, 6.274], [2.869, 3.189, 7.504], [0.751, 0.082, 13.329], [0.127, 3.354, 7.808], [6.255, 6.422, 12.421], [7.943, 5.652, 6.225], [7.91, 9.407, 5.405], [0.474, 2.051, 15.168], [6.96, 10.434, 7.585], [1.186, 9.179, 10.787], [5.672, 6.67, 7.868], [6.789, 10.482, 5.964], [5.194, 10.15, 5.724], [3.1, 1.33, 10.25], [8.636, 9.511, 12.513], [5.534, 3.272, 6.63], [7.909, 1.446, 16.522], [0.074, 8.82, 5.928], [6.182, 8.06, 8.564], [6.534, 6.389, 6.537], [7.602, 4.289, 5.352], [2.514, 9.981, 6.022], [3.943, 3.288, 6.274], [3.558, 9.277, 9.669], [9.007, 8.393, 6.131], [2.929, 10.232, 16.092], [3.984, 0.674, 7.879], [2.973, 6.073, 6.442], [8.116, 2.613, 7.255], [3.692, 1.853, 5.52], [10.272, 1.73, 10.522], [1.611, 4.379, 9.557], [9.042, 3.619, 8.103], [3.614, 4.779, 5.62], [7.008, 1.477, 5.319], [6.316, 5.171, 11.415], [8.846, 6.849, 5.578], [1.592, 5.39, 11.955], [9.235, 3.557, 12.217], [8.65, 8.45, 7.729], [5.913, 5.393, 8.836], [4.043, 0.327, 9.457], [7.733, 1.625, 11.03], [4.555, 4.497, 15.113], [6.137, 1.83, 10.829], [5.422, 4.66, 10.178], [9.42, 7.292, 11.603], [3.897, 4.971, 10.589], [7.038, 2.917, 6.089], [8.019, 9.285, 9.997], [1.665, 5.462, 7.194], [2.81, 0.868, 14.934], [0.454, 5.874, 23.223], [4.258, 4.549, 17.931], [7.512, 7.128, 15.214], [8.094, 7.616, 21.215], [5.374, 0.62, 21.41], [6.768, 7.663, 17.106], [8.138, 2.364, 23.169], [9.347, 9.506, 19.544], [0.448, 2.374, 23.228], [2.666, 0.587, 19.191], [10.562, 9.628, 17.783], [5.81, 5.789, 17.652], [10.295, 6.371, 16.312], [0.447, 9.377, 23.23], [6.846, 4.115, 22.796], [2.662, 7.635, 19.09], [4.371, 7.242, 18.106], [5.724, 1.989, 12.387], [1.486, 9.283, 19.121], [8.424, 5.736, 16.53], [8.094, 4.113, 21.211], [8.138, 9.36, 23.175], [5.373, 4.12, 21.406], [1.596, 7.626, 22.801], [0.124, 0.622, 21.412], [0.373, 2.552, 17.061], [2.844, 7.631, 21.214], [6.612, 1.194, 17.601], [9.026, 2.271, 19.532], [8.094, 0.612, 21.216], [5.373, 7.623, 21.408], [6.843, 9.326, 19.182], [2.488, 5.846, 13.7], [0.121, 7.625, 21.414], [4.258, 2.371, 21.696], [6.844, 7.616, 22.799], [3.969, 9.039, 15.827], [6.498, 3.787, 17.963], [1.594, 0.625, 22.804], [8.143, 5.86, 23.17], [9.509, 2.369, 21.698], [4.13, 2.036, 19.476], [5.697, 2.368, 23.223], [2.89, 9.376, 23.174], [2.341, 2.962, 17.371], [9.422, 6.061, 19.55], [2.321, 5.001, 17.635], [8.157, 7.585, 19.029], [4.861, 2.653, 17.702], [3.694, 0.481, 17.356], [0.262, 4.558, 17.352], [7.972, 0.498, 19.199], [2.845, 4.123, 21.21], [2.895, 5.875, 23.165], [2.892, 2.378, 23.172], [9.511, 5.869, 21.697], [9.527, 7.958, 17.441], [0.838, 1.064, 18.347], [1.547, 6.94, 17.315], [9.507, 9.372, 21.701], [6.843, 0.615, 22.801], [3.957, 9.441, 19.518], [5.701, 5.869, 23.22], [4.262, 5.872, 21.692], [2.488, 5.746, 19.441], [0.123, 4.12, 21.412], [6.894, 6.04, 19.247], [7.473, 1.116, 15.043], [1.599, 4.122, 22.799], [4.257, 9.372, 21.699], [5.696, 9.368, 23.227], [2.844, 0.629, 21.217], [0.632, 5.563, 14.469], [6.466, 8.662, 14.429], [9.586, 5.45, 12.833], [2.3, 7.81, 13.599], [8.415, 4.247, 18.822], [1.398, 0.837, 11.242], [6.908, 0.081, 13.36], [5.301, 9.167, 17.747], [6.76, 7.772, 11.644], [4.764, 2.936, 15.596], [4.042, 4.252, 13.586], [2.168, 2.141, 12.95], [8.903, 0.286, 17.234], [8.772, 2.776, 16.838], [5.773, 5.496, 15.552], [4.407, 8.612, 13.893], [4.157, 2.013, 13.572], [10.75, 8.582, 12.945], [4.712, -0.057, 13.36], [4.801, 6.754, 13.067]]}, "run_times": ["melt and quench of 2 cells with the learned potential PET-MAD, 64 runs (164 atoms): 2,024 to 5,140 s each on 4 vCPUs (AMD EPYC, Intel Xeon).", "r²SCAN relaxation, 128 runs (164 atoms): 130 to 1,020 s each on 16 vCPUs (AMD EPYC, Intel Xeon).", "HSE06 single point, 4 runs (164 atoms): 425 to 596 s each on 16 vCPUs (AMD EPYC)."]}